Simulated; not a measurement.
{"property": "capture of carriers at a defect's level", "host": "4H-SiC", "formula": "SiC", "space_group": "P6_3mc", "defect": "Cl on a site of C next to Sc on a site of Si", "symbol": "Cl_C–Sc_Si", "level": "(+1/0)", "lies_on": "the quasi-cubic site of C and the quasi-cubic site of Si", "series": ["Capture at the levels of Cl_C–Sc_Si in 4H-SiC", "Capture at the (+1/0) level of Cl_C in 4H-SiC, alone and with a neighbouring defect", "Capture at the (+1/0) level of Sc_Si in 4H-SiC, alone and with a neighbouring defect"], "method": "Every value is calculated by DFT, and not measured, in our plane-wave PAW DFT code. Each is under its method's name: the screened hybrid HSE06; DD-r²SCAN, which is r²SCAN with a share of 1/ε∞ = 0.151 of unscreened exact exchange; the middle-range hybrid HISS; or plain r²SCAN, whose gap is too narrow. The cell has 160 sites, on r²SCAN's lattice, with a shifted 2×2×2 k-mesh and smooth cutoffs centred on 390 eV (HSE06, DD-r²SCAN, HISS and r²SCAN). Each charge's start came from a search of many sites, shapes and spins in r²SCAN and HSE06, on an earlier build. HSE06 relaxed those starts. To find two states that a downhill path joins, one charge's structure is then given the other charge and relaxed. Each method relaxed both states at those spins, and followed each along the line through the minima, with closed shells kept unpolarised. Lower electronic states were searched for at both minima's structures, and not at the other points. The points take a looser SCF tolerance than the default, which moved a test's energy by under 0.2 meV. Where the carrier leaves its orbital on the defect, the difference of the two curves is extended as a straight line. Levels have Kumagai and Oba's correction (Phys. Rev. B 89, 195205), and count from that method's own band edges. The ions beyond the cell are added, as a second vibration that a point charge displaces, to the relaxation energies, Huang–Rhys factors, light, barriers and cross-sections. Cross-sections follow Alkauskas, Yan and Van de Walle (Phys. Rev. B 90, 075202), on each method's anharmonic curves. All take HSE06's electron–phonon coupling with the bands within 26 meV of the edge, uncorrected for the cell's charge, and a point charge's Sommerfeld factor at HSE06's harmonic mean mass. That analysis is by our own code. There is no spin–orbit coupling, dispersion term, vibrational entropy or narrowing of the gap by vibrations.", "lab_check": {"result": "This kind missed most of the marks that were set before it was compared with measurements. Only its levels passed. The figures are HSE06's, mostly for Si, Ge and GaN, and no gate oxide or silicon nitride was checked.", "levels": "Passed in HSE06 and DD-r²SCAN, and missed in the other two. 55 of 57 were found, and missed by 0.13 eV on average (10% of the gap), and by up to 0.67. DD-r²SCAN's missed by 0.13, HISS's by 0.18 and r²SCAN's by 0.28. Differences within a host missed by 0.14 eV, which is 90% of their mean size, though those over 0.2 eV had the right sign in 93% of pairs. The only three in oxides (Ga₂O₃ and ZnO) were all about 0.4 eV too shallow (34 to 71% of their depth). HSE06's gaps of GaN and AlN are 8% too narrow, and the other hybrids' 5 to 16% too wide. Oxides' gaps may be further off.", "relaxation_energies": "Missed. 20 were too large by 0.17 eV on average (53% of the measured mean), as an offset and not a factor, and the other hybrids' were larger still. In GaN about 0.07 eV of that comes from how the measured ones are defined. Changes within a host were good to 28%, and those over 0.1 eV had the right sign in 96% of pairs. Ten phonon energies were 37% too low, largely as they leave out the ions beyond the cell.", "light": "Missed. All 16 energies were too low, by 0.45 eV on average (17%; DD-r²SCAN's missed by 12% and HISS's by 11%) and by up to 1.3 in ZnO, though changes over 0.2 eV within a host all had the right sign. Ten widths in GaN were within 11% on average, but their order was unreliable.", "cross_sections": "Missed badly. 30 of 44 got a value. The 16 that release under three times their relaxation energy were off by a median factor of 10, and by up to 10⁵. The other 14 were off by a median factor of about 6,000, and by up to 10¹⁰ or more, nearly all too low, as were all 7 at attractive centres.", "barriers": "Missed. The cross-sections' own had a value for only 11, which missed by 0.02 eV on average, or as much as their size. Of the 16 classical barriers on the curves, 8 were under 0.1 eV, and the rest were 0.12 to 2.3 eV. So a high barrier or a small cross-section here doesn't show that the real capture is slow."}, "known_error": "A random sample, of 69 levels of 25 defects, was repeated in HSE06 in a cell about twice as large, at one k-point. In gaps over 2 eV the levels moved by 0.3% of the gap on average, the relaxation energies by 1.5% of their mean and the barriers by 5% of theirs. In narrower gaps those were 1.3%, 7% and 27%, the last mostly in a few cases. Cross-sections typically moved under twofold, but at worst by over 10⁵ (in Ge). By the later, fuller set of those repeats, about one in nine distances between the minima, and one in seven Huang–Rhys factors, moved by 10% or more. Searching 26 crossings in all coordinates changed their barriers by about 20% of their mean, and lowered 5 by over 0.1 eV. In a small cell, VASP's HSE06 repeated 172 sums of the two relaxation energies to 0.3% of their mean in the wider gaps, and to 0.5% in the narrower. In one more it ended in another electronic state, and was 55% higher. A barrier that rests on an extended curve is rough. Searching 61 defects again, with three times the random moves, found a lower state at 7 of their 183 stable charges (4%).", "definitions": "Q is the mass-weighted distance along the straight line from the higher charge's minimum (x = 0) to the lower's (x = 1). A charge's relaxation energy is its energy at the other's structure above its own minimum. Its phonon energy is from the cell's curvature along Q about that minimum, and its Huang–Rhys factor counts the phonons in its relaxation. A barrier on the curves is the least classical energy at which the two states meet, with the carrier at its band's edge. Tunnelling or a crossing off the line can make a real activation energy far lower, and a repulsive centre's field adds to it. Marcus's is (released − λ)²/4λ, for the mean relaxation energy λ, where the two are within twofold. A capture is inverted if it releases more than the final charge's relaxation energy. Light's energies are vertical ones, between the level and that band's edge. They're given where they lie in the gap and both charges keep the carrier on the defect, and don't show that it glows. A width is at half height, for a Gaussian. It takes one vibration along the line for all those in the cell, and so is narrower than they would give wherever soft and stiff ones both take part. A cross-section is for direct capture by many phonons alone, into one final structure, and is the coefficient over √(3kT/m), with the density-of-states mass. It leaves out capture through excited or hydrogen-like states, other vibrations, Auger capture and light, so a real one can be far larger. The carrier is taken to be in its band, though many oxides trap holes by themselves. A host's atom between the sites, with an empty site beside it, has sometimes just swung aside by about 1 Å, with its bonds whole. A small v is a vacancy.", "notes_with_values_in_HSE06_unless_they_name_another_method": ["Some of these results are doubtful; see the notes after them."], "band_gap_eV": {"HSE06": 3.14, "DD-r²SCAN": 3.5, "HISS": 3.68, "r²SCAN": 2.61}, "level_above_valence_band_eV": {"HSE06": 2.66, "DD-r²SCAN": 2.86, "HISS": 3.09, "r²SCAN": 2.25}, "distance_between_the_minima_u½Å": {"HSE06": 1.02, "DD-r²SCAN": 1.04, "HISS": 1.08, "r²SCAN": 0.95}, "longest_move_of_an_atom_Å": {"HSE06": 0.13, "DD-r²SCAN": 0.13, "HISS": 0.13, "r²SCAN": 0.13}, "part_of_each_relaxation_energy_from_ions_beyond_the_cell_eV": 0.09, "states": [{"charge": 1, "net_spin_μB": 1, "structure_in_HSE06": "One Cl lies on a 4-fold site of C, with 3 Si at 2.24 to 2.54 Å and 1 Sc at 2.48 Å. One Sc lies 0.66 Å from a 4-fold site of Si, with 4 C at 2.06 to 2.37 Å and 1 Cl at 2.48 Å. Those two atoms are 2.48 Å apart.", "relaxation_energy_eV": {"HSE06": 0.46, "DD-r²SCAN": 0.52, "HISS": 0.59, "r²SCAN": 0.4}, "phonon_energy_meV": {"HSE06": 50, "DD-r²SCAN": 54, "HISS": 56, "r²SCAN": 49}, "Huang_Rhys_factor": {"HSE06": 8.1, "DD-r²SCAN": 8.7, "HISS": 9.6, "r²SCAN": 7.0}}, {"charge": 0, "net_spin_μB": 0, "structure_in_HSE06": "One Cl lies on a 4-fold site of C, with 3 Si at 2.22 to 2.66 Å and 1 Sc at 2.48 Å. One Sc lies 0.64 Å from a 4-fold site of Si, with 4 C at 2.06 to 2.39 Å and 1 Cl at 2.48 Å. Those two atoms are 2.48 Å apart. Of the host's other atoms, these have drawn together: Si–Si from 3.08 to 2.44 Å and Si–Si from 3.08 to 2.42 Å.", "relaxation_energy_eV": {"HSE06": 0.28, "DD-r²SCAN": 0.34, "HISS": 0.38, "r²SCAN": 0.25}, "phonon_energy_meV": {"HSE06": 48, "DD-r²SCAN": 52, "HISS": 55, "r²SCAN": 45}, "Huang_Rhys_factor": {"HSE06": 4.8, "DD-r²SCAN": 5.5, "HISS": 6.0, "r²SCAN": 4.2}}], "electron_capture": {"reaction": "Cl_C–Sc_Si(+1) + e⁻ → Cl_C–Sc_Si(0)", "centre": "attractive", "energy_released_eV": {"HSE06": 0.48, "DD-r²SCAN": 0.64, "HISS": 0.59, "r²SCAN": 0.36}, "barrier_on_the_curves_eV": {"HSE06": 0.07, "DD-r²SCAN": "not found, as the level stops moving", "HISS": 0.07, "r²SCAN": 0.02}, "Marcus's_barrier_eV": {"HSE06": 0.01, "DD-r²SCAN": 0.03, "HISS": 0.01, "r²SCAN": 0.0}, "emitted_light_eV": {"HSE06": 0.2, "DD-r²SCAN": 0.3, "HISS": 0.21, "r²SCAN": 0.12}, "absorbed_light_that_frees_the_carrier_eV": {"HSE06": 0.94, "DD-r²SCAN": 1.16, "HISS": 1.18, "r²SCAN": 0.76}, "doubts_on_the_cross_section": "A value over 1.2e-13 cm² passes what s-wave scattering allows at 300 K, so it only shows that the capture is very fast.", "direct_multiphonon_cross_section_at_300_K_cm²": {"HSE06": 1.8e-13, "HISS": 1.9e-13, "r²SCAN": 3.1e-13}, "its_range_among_the_hybrids_in_decades": 0.0, "in_HSE06": {"coupling_eV_per_u½Å": 0.14, "coupling_taken_at": "Cl_C–Sc_Si(0)", "Sommerfeld_factor_at_300_K": 9.5, "coefficient_at_300_K_cm³_per_s": 3.4e-06, "cross_section_cm²": {"150 K": 3.2e-13, "450 K": 1.3e-13}, "its_activation_energy_near_300_K_eV": -0.02}}, "hole_capture": {"reaction": "Cl_C–Sc_Si(0) + h⁺ → Cl_C–Sc_Si(+1)", "centre": "neutral", "energy_released_eV": {"HSE06": 2.66, "DD-r²SCAN": 2.86, "HISS": 3.09, "r²SCAN": 2.25}, "barrier_rests_on_an_extended_curve_in": "HSE06, DD-r²SCAN, HISS and r²SCAN", "barrier_on_the_curves_eV": {"HISS": "over 2.5"}, "Marcus's_barrier_eV": {"HSE06": "over 2.5", "DD-r²SCAN": "over 2.5", "HISS": "over 2.5", "r²SCAN": "over 2.5"}, "emitted_light_eV": {"HSE06": 2.2, "DD-r²SCAN": 2.34, "HISS": 2.5, "r²SCAN": 1.85}, "its_width_at_0_K_eV": {"HSE06": 0.45, "DD-r²SCAN": 0.48, "HISS": 0.51, "r²SCAN": 0.43}, "absorbed_light_that_frees_the_carrier_eV": {"HSE06": 2.94, "DD-r²SCAN": 3.2, "HISS": 3.47, "r²SCAN": 2.49}, "doubts_on_the_cross_section": "In HSE06 the capture releases over three times its relaxation energy, where one vibration gives far too little, and other routes usually take over.", "direct_multiphonon_cross_section_at_300_K_cm²": {"HSE06": "under 1e-24", "DD-r²SCAN": "under 1e-24", "HISS": "under 1e-24", "r²SCAN": "under 1e-24"}, "in_HSE06": {"coupling_eV_per_u½Å": 0.0055, "coupling_taken_at": "Cl_C–Sc_Si(+1)", "Sommerfeld_factor_at_300_K": 1.0}}, "agreement_between_methods": {"the_level_lies": {"in the gap's upper half": "HSE06, DD-r²SCAN, HISS and r²SCAN"}, "the_lower_barrier_on_the_curves_is": {"the electron's": "HSE06, HISS and r²SCAN"}, "the_electron's_capture_is": {"inverted": "HSE06, DD-r²SCAN, HISS and r²SCAN"}, "the_hole's_capture_is": {"inverted": "HSE06, DD-r²SCAN, HISS and r²SCAN"}, "range_of_λ_among_the_hybrids_as_percent_of_its_mean": 26}, "atoms_in_HSE06": {"orbital_that_takes_the_carrier": "By Löwdin's projections at x = 0.5 and one k-point, which can make like atoms differ, it has 35% on Si3 (mostly p), and 24% on the half of the atoms that is furthest from the defect.", "bonds_and_near_distances_that_change_most_Å_from_+1_to_0": ["Si4–Si3 2.593 → 2.420", "Si5–Si3 2.607 → 2.441", "Si3–Cl1 2.538 → 2.663", "Si4–C7 1.888 → 1.942", "Si5–C8 1.889 → 1.941", "C6–Si6 1.871 → 1.845"], "columns": "atom | place at x = 0, in Å from the defect's middle | move to x = 1, in Å | moments at x = 0 and 1, in μB | Bader charges likewise", "nearest_atoms": ["Cl1 | 0.00 0.00 1.24 | 0.00 0.00 0.01 | 0.03 0.00 | -0.88 -0.87", "Sc1 | 0.00 0.00 -1.24 | 0.00 0.00 0.02 | 0.00 0.00 | 1.76 1.76", "C1 | -0.01 -2.06 -1.28 | -0.01 0.00 -0.01 | 0.00 0.00 | -2.75 -2.75", "C2 | -1.79 1.02 -1.28 | 0.00 0.00 0.00 | 0.00 0.00 | -2.75 -2.75", "C3 | 1.79 1.03 -1.28 | 0.00 0.00 -0.01 | 0.00 0.00 | -2.75 -2.75", "Si1 | 0.00 2.09 2.02 | 0.00 0.00 -0.01 | 0.01 0.00 | 2.84 2.83", "Si2 | -1.82 -1.05 2.02 | 0.01 0.01 -0.01 | 0.01 0.00 | 2.84 2.83", "C4 | 0.00 0.00 -3.61 | 0.00 0.00 -0.01 | 0.00 0.00 | -2.76 -2.77", "Si3 | 2.06 -1.19 2.12 | 0.11 -0.07 0.03 | 0.28 0.00 | 2.42 1.97", "C5 | 1.53 -2.73 1.27 | -0.03 -0.01 -0.02 | 0.04 0.00 | -2.92 -2.93", "Si4 | 3.10 -3.56 1.95 | 0.00 0.08 0.01 | 0.08 0.00 | 2.83 2.79", "Si5 | 4.65 -0.91 1.95 | -0.06 -0.04 0.01 | 0.07 0.00 | 2.83 2.80", "C6 | 4.64 -2.68 1.29 | 0.04 -0.02 -0.03 | 0.03 0.00 | -2.87 -2.88", "C7 | 3.08 -5.33 1.31 | 0.00 0.02 0.01 | 0.02 0.00 | -2.86 -2.85", "C8 | 6.18 -0.01 1.31 | -0.01 -0.01 0.01 | 0.01 0.00 | -2.86 -2.85", "Si6 | 6.16 -3.56 1.93 | 0.01 -0.01 -0.01 | 0.01 0.00 | 2.86 2.87"]}, "curves_in_HSE06": {"columns": "x | Q in u½Å | the cell's energy in eV above its own minimum, of Cl_C–Sc_Si(+1) | of Cl_C–Sc_Si(0). Brackets mark a point that the curve leaves out, as one charge's electrons are changing their state there or before it, and a dash one that wasn't obtained.", "points": ["-3.27 | -3.32 | 2.625 | –", "-2.70 | -2.75 | 1.658 | –", "-1.55 | -1.57 | 0.514 | (0.884)", "-0.65 | -0.66 | 0.113 | 0.424", "0.00 | 0.00 | 0.000 | 0.195", "0.25 | 0.25 | 0.020 | 0.121", "0.50 | 0.51 | 0.085 | 0.059", "0.75 | 0.76 | 0.199 | 0.016", "1.00 | 1.02 | 0.368 | 0.000", "1.75 | 1.78 | 1.249 | 0.208", "2.24 | 2.27 | 2.147 | 0.641", "2.74 | 2.78 | (3.402) | 1.433", "3.24 | 3.29 | (4.997) | 2.634"]}, "host_crystal": {"primitive_cell_Å": ["3.0779 0.0000 0.0000", "-1.5390 2.6655 0.0000", "0.0000 0.0000 10.0772"], "supercell_matrix": [[0, 4, 0], [2, -1, -1], [-5, -2, 0]], "nearest_image_Å": 12.3, "means_over_directions_in_r²SCAN": {"optical_permittivity": 6.64, "static_permittivity": 10.0, "mean_longitudinal_optical_phonon_meV": 121}, "masses_of_one_band_and_valley_in_HSE06": {"electron": {"density_of_states": 0.35, "harmonic_mean": 0.34}, "hole": {"density_of_states": 1.6, "harmonic_mean": 0.68}}}, "notes_on_the_results": {"notes_with_values_in_HSE06_unless_they_name_another_method": ["In HSE06, DD-r²SCAN, HISS and r²SCAN part of the carrier's orbital lies far from the defect's middle, so its values may depend on the cell's size.", "In DD-r²SCAN the level stops moving along the line before it reaches the conduction band. An excited state, which an extended curve may follow, or other motions could still take it there, so this doesn't show that electrons are captured slowly."]}, "run_times": ["HSE06 relaxation and search for lower electronic states in our DFT code, 3 runs (160 atoms): 24 to 31 s each on one H100.", "HSE06 in our DFT code: both charges' relaxations, the points of both curves, and the searches for lower electronic states (160 atoms): 181 s on one H100.", "HSE06 relaxation of the perfect supercell, and band edges in the primitive cell, in our DFT code (160 atoms): 12 s on one H200.", "HSE06 electron–phonon couplings with the band edges in our DFT code (160 atoms): 90 s on one H100.", "DD-r²SCAN in our DFT code: both charges' relaxations, the points of both curves, and the searches for lower electronic states (160 atoms): 208 s on one H100.", "DD-r²SCAN relaxation of the perfect supercell, and band edges in the primitive cell, in our DFT code (160 atoms): 15 s on one H100.", "HISS in our DFT code: both charges' relaxations, the points of both curves, and the searches for lower electronic states (160 atoms): 273 s on one H100.", "HISS relaxation of the perfect supercell, and band edges in the primitive cell, in our DFT code (160 atoms): 33 s on one H200.", "r²SCAN in our DFT code: both charges' relaxations, the points of both curves, and the searches for lower electronic states (160 atoms): 1,007 s on 32 vCPUs (AMD EPYC 9755).", "r²SCAN relaxation of the perfect supercell, and band edges in the primitive cell, in our DFT code (160 atoms): 17 s on 32 vCPUs (AMD EPYC)."]}